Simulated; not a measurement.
{"formula": "Mg2Sn", "space_group": "Fm-3m", "property": "the electronic and static permittivities, Born charges and optical vibrations at Γ", "method": {"name": "the dielectric response, starting from the crystal as relaxed in r²SCAN", "program": "our DFT code", "run_in": "r²SCAN", "as_run": ["Our DFT code calculated the response to a field and the vibrations at Γ by perturbation theory in r²SCAN, for the relaxed crystal. The k-mesh may be coarse for the vibrations. It wasn't refined further, since a small error in their forces would change the static permittivity by under 4%."], "by_quantity": ["birefringence: r²SCAN, of the electrons alone, at long wavelengths; in size", "refractive index: r²SCAN, of the electrons alone, at long wavelengths"], "in_general": "Perturbation theory gives the electronic permittivity and, except in most magnets, the Born charges. Where it can't take the ground state's functional, another stands in. Harmonic vibrations give the ions' part. Against measurements, r²SCAN's electronic permittivity was typically 5% off (HSE06's 2%), at worst 31% high or 66% low, and the top frequency 3%. Across 120 crystals, r²SCAN's static permittivity was typically 4% off below 20, and 21% above. Our DFT code gives the electrons' response and force constants. A repeat uses VASP. Our own scripts take slopes where runs give only forces or Berry phases, impose symmetry and sum rules, find the modes, and apply Gonze and Lee's formulas."}, "notes": ["Our DFT code calculated the response to a field and the vibrations at Γ by perturbation theory in r²SCAN, for the relaxed crystal. The k-mesh may be coarse for the vibrations. It wasn't refined further, since a small error in their forces would change the static permittivity by under 4%."], "structure": {"cell": {"a": 6.761}, "sites": [["Mg", "8c", 0.25, 0.25, 0.25], ["Sn", "4a", 0, 0, 0]], "relaxed_in": "r²SCAN", "starting_structure": "a measured one from the Crystallography Open Database"}, "values": {"electronic_permittivity": 15.19, "static_permittivity": 22.1, "refractive_index": 3.897, "birefringence": 0, "lowest_optical_vibration_at_Γ_in_cm⁻¹": 193, "highest_vibration_at_Γ_without_the_longitudinal_shift_in_cm⁻¹": 225, "highest_vibration_at_Γ_with_the_longitudinal_shift_in_cm⁻¹": 233}, "notes_on_the_results": {"notes": ["Electronic permittivity ε∞, with the ions held: 15.19. Well below the gap and above the vibrations, the mean gives a refractive index of 3.897.", "Born charges in e, as means over directions: Mg +1.87, Sn −3.74.", "Static permittivity, with the ions free and the cell held: 22.1. The ions' part comes from the vibration at 193 cm⁻¹, whose kinetic energy is 71% Mg and 29% Sn.", "Optical vibrations at Γ, without the longitudinal shift, in cm⁻¹: 193* (×3), 225 (×3). Those marked * are infrared-active. The lowest one's kinetic energy is 71% Mg and 29% Sn, and the highest one's 100% Mg. With the field that a long polar wave brings, the highest frequency in any direction is 233 cm⁻¹, and that vibration's kinetic energy is 71% Mg and 29% Sn."]}, "run_times": {"this_calculation": ["Our DFT code, r²SCAN DFPT Γ-point phonons, permittivity and Born charges with their ground state (3 atoms, 6×6×6 k-mesh, 10×10×10 non-uniform k-mesh for the field's response in a reduced basis): 60 s on 4 vCPUs (AMD EPYC)."]}}